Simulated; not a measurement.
{"title": "SiHCl₃(g) → SiHCl₂* + Cl*, at the two atoms of one dimer (bare Ge and bare Ge) on otherwise H-covered Si₀.₇₅Ge₀.₂₅(001)-2×1, strained to the lattice of Si (−1.0%)", "sort": "dissociative adsorption", "process": "epitaxy on Si₀.₇₅Ge₀.₂₅ from the vapour, or its doping, pretreatment or contamination", "equation": "SiHCl₃(g) → SiHCl₂* + Cl*", "surface": "H-covered Si₀.₇₅Ge₀.₂₅(001)-2×1, strained to the lattice of Si (−1.0%): rows of dimers, eight to a cell. Each dangling bond bears H, except at the reacting site. The site is the two atoms of one dimer (Ge and Ge), which are bare. What it costs to uncover a site isn't counted. In the equation, * marks a group on the surface.", "molecules": ["trichlorosilane"], "series": [{"series": "dissociative adsorption, as the crystal changes (reaction: SiHCl₃(g) → SiHCl₂* + Cl*; face: (001)-2×1; cover of the other sites: H; strain: that of growth on Si; at the two atoms of one dimer (bare Ge and bare Ge))", "what_changes": "the crystal", "here": "Si₀.₇₅Ge₀.₂₅"}, {"series": "dissociative adsorption, as the site's atoms change (reaction: SiHCl₃(g) → SiHCl₂* + Cl*; crystal: Si₀.₇₅Ge₀.₂₅; face: (001)-2×1; cover of the other sites: H; site: the two atoms of one dimer; strain: that of growth on Si)", "what_changes": "the site's atoms", "here": "at the two atoms of one dimer (bare Ge and bare Ge)"}, {"series": "dissociative adsorption, as the reaction changes (crystal: Si₀.₇₅Ge₀.₂₅; face: (001)-2×1; cover of the other sites: H; strain: that of growth on Si; at the two atoms of one dimer (bare Ge and bare Ge))", "what_changes": "the reaction", "here": "SiHCl₃(g) → SiHCl₂* + Cl*"}], "method": {"slab": "The slab has 7 atomic layers, and was built, before its strain, at the weighted mean of the r²SCAN+rVV10 lattice constants of Si and Ge. Its atoms are in one fixed random arrangement, apart from the site's, and other arrangements would give other values. Its lowest two layers are held, as is the underside's ending of H. The top's reconstruction and cover were chosen, and weren't tested against others. For this record DFT relaxed all but the 64 held atoms of the slab's 158 (Ge₂₉Si₈₃H₄₆), in a periodic cell of 15.37 by 15.37 Å at 90° (2.36 nm²) that is 27.5 Å high.", "dft": "Plane-wave PAW DFT in our DFT code, with a cutoff of 510 eV (around which the plane waves fade out), the single k-point (0.25, 0.25), Gaussian smearing of 0.02 eV and a dipole correction. Each gas is one molecule in a box, at the same cutoff. Structures were converged on r²SCAN+rVV10's own forces, to 0.03 eV/Å unless a doubt says otherwise, by our optimiser, in which a learned potential only chooses the next point. Each energy is then a single point with a search for lower electronic states, magnetic ones included. The values in HSE06-D3(BJ), rev-vdW-DF2 and RPBE are such single points on r²SCAN+rVV10's structures, and not those methods' own minima or saddles. RPBE has no dispersion term, so can put a state that dispersion binds, as it does a large adsorbed molecule, far too high.", "search": "Paths were searched with the potential PET-MAD (PET-MAD-S 1.6, learned from r²SCAN without spin), with D3(BJ) added. From 2 choices of reacting atoms it relaxed 112 poses with the bonds half made, tried to climb from 19 of them to saddles, and drove the bonds from 10 other starts, and found 8 paths, repeats included. 2 of the lowest paths were then tried in DFT. The record gives one that runs downhill from the gas if there is one, and otherwise the lowest, preferring those without side reactions. Each saddle has a negative curvature in DFT, and was followed down on both sides. A lower path, or another reaction altogether, may exist. Any barrier between the gas and the path's start wasn't searched for in DFT.", "clusters": "A value “on a cluster” is the slab's in HSE06-D3(BJ), plus the named method's less HSE06-D3(BJ)'s on H13Cl3Ge3Si7, which is cut from each structure around the reacting atoms, with H on its 12 cut bonds. A gas is its own cluster. Those runs are our DFT code's, all-electron and scalar-relativistic, with the functionals in x2c-TZVPPall with added diffuse functions, and with no counterpoise correction. Whatever the cluster leaves out, such as most of a molecule's binding by dispersion, stays the hybrid's. As a test of the cut, the change from r²SCAN+rVV10 to HSE06-D3(BJ) in the barrier differs by 0.00 eV between cluster and slab, or 0% of that value.", "zero_point_terms": "They are harmonic, from the vibrations of 11 atoms at and around the reacting bonds, with all the others held. Each is for r²SCAN+rVV10's own states, and needn't suit a method whose value is between others.", "warnings": "The optimiser's points go through the program's interface for dynamics, which can warn of a trajectory's energy whenever the search jumps to an unrelated structure. A real change of electronic state at a given structure shows against its single point, and is then listed as a doubt."}, "known_errors": ["This sort of step missed our check against measurements. Against 3 measured activation energies of hydrides' and HCl's sticking on Si(001) and Ge(001), with zero-point terms added and the lowest of our mechanisms for each, r²SCAN+rVV10 was off by 0.33 eV on average (98% of their mean size), and too low in each. On the same structures the error was 0.26 eV (77%) in HSE06-D3(BJ), 0.21 eV (62%) in rev-vdW-DF2, 0.19 eV (57%) in RPBE. An apparent activation energy of sticking is only a rough measure of the saddle's energy from the gas.", "In 94 random steps of this kind, a second search with two to four times the tries found a path more than 0.1 eV lower, or one with no barrier, in 6, where barriers averaged 1.0 eV. Six slower ones hadn't ended, and neither search can find a mechanism that wasn't among its routes.", "On our structures, mostly of non-metals, VASP's single points repeated 133 of r²SCAN+rVV10's barriers to 0.008 eV on average (1% of their mean size), and 159 reaction energies to 0.012 eV (1%). A finer k-mesh moved such values by under 0.01 eV on average (under 1%), and by 0.17 eV at most.", "Energies are electronic ones, extrapolated to no smearing, with no zero-point, thermal or entropy terms and no spin–orbit coupling. They hold for this slab and coverage, and the slab's size wasn't varied for this case."], "reacting_bonds": {"site_and_mechanism": "SiHCl₂ goes to a surface Ge atom and Cl to the other", "bonds_to_form": ["Si159–Ge11", "Cl160–Ge12"], "bonds_to_break": ["Si159–Cl160"]}, "outcome": "One saddle was found on the path.", "values": [{"quantity": "barrier", "definition": "The energy of the saddle less that of the path's start.", "eV": {"r²SCAN+rVV10": 0.39, "HSE06-D3(BJ)": 0.39, "rev-vdW-DF2": 0.46, "RPBE": 0.55, "ωB97M-V on a cluster": 0.5}, "agreement": "The slab's 3 methods with dispersion span 0.07 eV, or 18% of r²SCAN+rVV10's value.", "zero_point_term_to_add_eV": {"r²SCAN+rVV10": -0.01}}, {"quantity": "saddle's energy from the gas", "definition": "The energy of the saddle less that of the reactants apart. It's negative where the saddle lies below the gas's level.", "eV": {"r²SCAN+rVV10": -0.01, "HSE06-D3(BJ)": -0.15, "rev-vdW-DF2": 0.07, "RPBE": 0.7, "ωB97M-V on a cluster": -0.03}, "agreement": "The slab's 3 methods with dispersion disagree on the sign, and span 0.22 eV.", "zero_point_term_to_add_eV": {"r²SCAN+rVV10": 0.0}}, {"quantity": "reverse barrier", "definition": "The energy of the saddle less that of the path's end.", "eV": {"r²SCAN+rVV10": 1.68, "HSE06-D3(BJ)": 1.77, "rev-vdW-DF2": 1.51, "RPBE": 1.36, "ωB97M-V on a cluster": 1.79}, "agreement": "The slab's 3 methods with dispersion span 0.26 eV, or 15% of r²SCAN+rVV10's value.", "zero_point_term_to_add_eV": {"r²SCAN+rVV10": -0.02}}, {"quantity": "largest rise", "definition": "Each method's own largest rise from one state to a later one, between the reactants and the products, among the states that it calculated. In r²SCAN+rVV10 it's from the path's start to the saddle.", "eV": {"r²SCAN+rVV10": 0.39, "HSE06-D3(BJ)": 0.39, "rev-vdW-DF2": 0.46, "RPBE": 0.7, "ωB97M-V on a cluster": 0.5}, "agreement": "The slab's 3 methods with dispersion span 0.07 eV, or 18% of r²SCAN+rVV10's value.", "zero_point_term_to_add_eV": {"r²SCAN+rVV10": -0.01}}, {"quantity": "adsorption energy", "definition": "The energy of the path's start less that of the reactants apart. It's negative where the gas binds, before it reacts. Only places near the reacting sites were searched.", "eV": {"r²SCAN+rVV10": -0.4, "HSE06-D3(BJ)": -0.54, "rev-vdW-DF2": -0.39, "RPBE": 0.15, "ωB97M-V on a cluster": -0.54}, "agreement": "The slab's 3 methods with dispersion agree on the sign, and span 0.15 eV, or 38% of r²SCAN+rVV10's value. RPBE, without dispersion, has the opposite sign to r²SCAN+rVV10.", "zero_point_term_to_add_eV": {"r²SCAN+rVV10": 0.01}}, {"quantity": "reaction energy", "definition": "The energy of the path's end less that of the reactants apart. It's negative where the step releases energy. The product is the minimum in which this path ends, and may not be the lowest.", "eV": {"r²SCAN+rVV10": -1.69, "HSE06-D3(BJ)": -1.92, "rev-vdW-DF2": -1.44, "RPBE": -0.66, "ωB97M-V on a cluster": -1.83}, "agreement": "The slab's 3 methods with dispersion agree on the sign, and span 0.48 eV, or 28% of r²SCAN+rVV10's value. RPBE, without dispersion, has the same sign as r²SCAN+rVV10.", "zero_point_term_to_add_eV": {"r²SCAN+rVV10": 0.02}}, {"quantity": "reaction energy to the lowest product found", "definition": "The same equation's energy, to the lowest product of a separate search over sites and conformers, which a learned potential proposed and DFT relaxed. No path to that product was calculated. This case's series take this value. Its route or site, before it relaxed: SiHCl₂ goes to a surface Ge atom and Cl to the other. In it Ge11 is bonded to Cl160, Si27, Ge23 and Ge12; Ge12 is bonded to Si159, Si28, Si24 and Ge11; Si159 is bonded to H163, Cl161, Cl162 and Ge12; Cl160 is bonded to Ge11.", "eV": {"r²SCAN+rVV10": -1.75, "HSE06-D3(BJ)": -2.0, "rev-vdW-DF2": -1.49, "RPBE": -0.67}, "agreement": "The slab's 3 methods with dispersion agree on the sign, and span 0.51 eV, or 29% of r²SCAN+rVV10's value. RPBE, without dispersion, has the same sign as r²SCAN+rVV10."}], "rate_constants": {"about": "log₁₀ of rates in s⁻¹ over one saddle at one site, by harmonic transition-state theory. Each takes its method's energies, and r²SCAN+rVV10's quantum vibrations of the atoms that the zero-point terms cover, with those under 50 cm⁻¹ raised to that. The spread is that of the methods with dispersion. It isn't the whole error, since tunnelling, other paths, anharmonic motion and the other atoms' entropy are left out. None is given where a barrier is too low for the theory, or from a molecule that the method binds by under 3kT. They haven't been checked against measurements, and aren't rates of growth or etching.", "tables": [{"of": "From the gas over the saddle. It's for a free site and an ideal gas at 1 Torr, and holds while adsorbed molecules mostly desorb again. None is given where they would mostly fill the site.", "rates": [{"celsius": 400, "log10_per_second": {"r²SCAN+rVV10": 0.5, "HSE06-D3(BJ)": 1.5, "rev-vdW-DF2": -0.2, "RPBE": -4.9, "ωB97M-V on a cluster": 0.6}, "spread_in_decades": 1.7}, {"celsius": 600, "log10_per_second": {"r²SCAN+rVV10": 0.6, "HSE06-D3(BJ)": 1.5, "rev-vdW-DF2": 0.2, "RPBE": -3.5, "ωB97M-V on a cluster": 0.8}, "spread_in_decades": 1.3}, {"celsius": 800, "log10_per_second": {"r²SCAN+rVV10": 0.8, "HSE06-D3(BJ)": 1.5, "rev-vdW-DF2": 0.4, "RPBE": -2.5, "ωB97M-V on a cluster": 0.9}, "spread_in_decades": 1.1}, {"celsius": 1000, "log10_per_second": {"r²SCAN+rVV10": 0.9, "HSE06-D3(BJ)": 1.5, "rev-vdW-DF2": 0.6, "RPBE": -1.9, "ωB97M-V on a cluster": 1.0}, "spread_in_decades": 0.9}]}, {"of": "From the path's start over the saddle. The molecule can desorb instead, so this doesn't rank gases by how readily they react.", "rates": [{"celsius": 400, "log10_per_second": {"r²SCAN+rVV10": 8.8, "HSE06-D3(BJ)": 8.8, "rev-vdW-DF2": 8.3, "RPBE": null, "ωB97M-V on a cluster": 8.0}, "spread_in_decades": 0.8}, {"celsius": 600, "log10_per_second": {"r²SCAN+rVV10": 9.4, "HSE06-D3(BJ)": 9.5, "rev-vdW-DF2": 9.1, "RPBE": null, "ωB97M-V on a cluster": 8.8}, "spread_in_decades": 0.7}, {"celsius": 800, "log10_per_second": {"r²SCAN+rVV10": 9.9, "HSE06-D3(BJ)": 9.9, "rev-vdW-DF2": 9.6, "RPBE": null, "ωB97M-V on a cluster": 9.3}, "spread_in_decades": 0.6}, {"celsius": 1000, "log10_per_second": {"r²SCAN+rVV10": 10.1, "HSE06-D3(BJ)": 10.2, "rev-vdW-DF2": 9.9, "RPBE": null, "ωB97M-V on a cluster": 9.7}, "spread_in_decades": 0.5}]}, {"of": "Backwards from the path's end over the saddle.", "rates": [{"celsius": 400, "log10_per_second": {"r²SCAN+rVV10": -0.2, "HSE06-D3(BJ)": -0.9, "rev-vdW-DF2": 1.1, "RPBE": 2.2, "ωB97M-V on a cluster": -1.0}, "spread_in_decades": 2.1}, {"celsius": 600, "log10_per_second": {"r²SCAN+rVV10": 2.7, "HSE06-D3(BJ)": 2.2, "rev-vdW-DF2": 3.7, "RPBE": 4.5, "ωB97M-V on a cluster": 2.0}, "spread_in_decades": 1.7}, {"celsius": 800, "log10_per_second": {"r²SCAN+rVV10": 4.5, "HSE06-D3(BJ)": 4.1, "rev-vdW-DF2": 5.3, "RPBE": 6.0, "ωB97M-V on a cluster": 4.0}, "spread_in_decades": 1.3}, {"celsius": 1000, "log10_per_second": {"r²SCAN+rVV10": 5.7, "HSE06-D3(BJ)": 5.4, "rev-vdW-DF2": 6.4, "RPBE": 7.0, "ωB97M-V on a cluster": 5.3}, "spread_in_decades": 1.1}]}]}, "states": {"about": "All of these are r²SCAN+rVV10's, unless a key names another method. An atom's number is its place in the cell, and a bonded neighbour is any atom within about 1.3 times the sum of the covalent radii, which at a saddle can be a mere contact. Energies count from the surface before the step, with any arriving gas far away. An imaginary wavenumber is from DFT's curvature along a direction that the optimiser's model gave, so its size is a lower limit. Stiff vibrations are the harmonic ones above 1300 cm⁻¹, of the atoms around the reacting bonds alone. Bader's charges are left out where their basins were doubtful, and on a slab with covalent bonds between like atoms, where their signs can mislead. Löwdin's are on another scale, and are too positive by the electrons that their orbitals miss, as their mean shows. A slab's gap and edges are those of the whole thin slab at its k-points, surface states and underside included, so they aren't the material's own. Those points omit Γ, so they can overstate even the slab's gap, and serve only to compare states. Where a molecule has no bound empty level, its LUMO is a state of its box. The dipole is the whole cell's, and is positive where its positive end is on top.", "in_order": [{"state": "the surface before the step", "is": "a minimum", "bonded_neighbours_Å": {"Ge11": "Si27 2.45, Ge12 2.47, Ge23 2.50", "Ge12": "Si24 2.38, Si28 2.38, Ge11 2.47"}, "loewdin_charges_e": {"Ge11": -0.12, "Ge12": 0.18, "mean of all atoms": 0.04}, "gap_eV": {"r²SCAN+rVV10": 1.14, "HSE06-D3(BJ)": 1.57}, "band_edges_from_the_vacuum_eV": {"r²SCAN+rVV10": {"highest_filled": -5.19, "lowest_empty": -4.04}, "HSE06-D3(BJ)": {"highest_filled": -5.39, "lowest_empty": -3.82}}, "dipole_e_Å": 0.18}, {"state": "the arriving gas", "is": "a molecule of SiHCl₃", "lengths_Å": {"Si159–Cl160": 2.03}, "stiff_vibrations_per_cm": [2303], "bonded_neighbours_Å": {"Si159": "H163 1.47, Cl162 2.03, Cl160 2.03, Cl161 2.03", "Cl160": "Si159 2.03"}, "loewdin_charges_e": {"Si159": 1.09, "Cl160": -0.22, "mean of all atoms": 0.07}, "homo_lumo_gap_eV": {"r²SCAN+rVV10": 7.45, "HSE06-D3(BJ)": 8.21}}, {"state": "the path's start", "is": "a minimum", "energy_eV": -0.4, "lengths_Å": {"Si159–Ge11": 4.01, "Cl160–Ge12": 2.96, "Si159–Cl160": 2.06}, "stiff_vibrations_per_cm": [2310], "bonded_neighbours_Å": {"Ge11": "Si27 2.45, Ge23 2.50, Ge12 2.50", "Ge12": "Si28 2.38, Si24 2.38, Ge11 2.50", "Si159": "H163 1.46, Cl162 2.02, Cl161 2.02, Cl160 2.06", "Cl160": "Si159 2.06"}, "loewdin_charges_e": {"Ge11": -0.17, "Ge12": 0.17, "Si159": 1.07, "Cl160": -0.17, "mean of all atoms": 0.04}, "gap_eV": {"r²SCAN+rVV10": 1.39, "HSE06-D3(BJ)": 1.82}, "dipole_e_Å": 0.35}, {"state": "the saddle", "is": "a saddle", "energy_eV": -0.01, "lengths_Å": {"Si159–Ge11": 2.84, "Cl160–Ge12": 2.49, "Si159–Cl160": 2.19}, "angles_deg": {"Cl160–Si159–Ge11": 84, "Si159–Cl160–Ge12": 102}, "imaginary_wavenumber_per_cm": 65, "stiff_vibrations_per_cm": [2250], "bonded_neighbours_Å": {"Ge11": "Si27 2.41, Si159 2.84, Ge23 2.46, Ge12 2.47", "Ge12": "Si24 2.37, Si28 2.37, Ge11 2.47, Cl160 2.49", "Si159": "H163 1.47, Cl162 2.05, Cl161 2.09, Cl160 2.19, Ge11 2.84", "Cl160": "Si159 2.19, Ge12 2.49"}, "loewdin_charges_e": {"Ge11": -0.17, "Ge12": 0.19, "Si159": 0.95, "Cl160": -0.1, "mean of all atoms": 0.04}, "gap_eV": {"r²SCAN+rVV10": 1.8, "HSE06-D3(BJ)": 2.24}, "dipole_e_Å": -0.14}, {"state": "the path's end", "is": "a minimum", "energy_eV": -1.69, "lengths_Å": {"Si159–Ge11": 2.37, "Cl160–Ge12": 2.19, "Si159–Cl160": 4.25}, "stiff_vibrations_per_cm": [2230], "bonded_neighbours_Å": {"Ge11": "Si159 2.37, Si27 2.38, Ge23 2.44, Ge12 2.50", "Ge12": "Cl160 2.19, Si24 2.38, Si28 2.39, Ge11 2.50", "Si159": "H163 1.48, Cl161 2.05, Cl162 2.06, Ge11 2.37", "Cl160": "Ge12 2.19"}, "loewdin_charges_e": {"Ge11": -0.1, "Ge12": 0.27, "Si159": 0.83, "Cl160": -0.27, "mean of all atoms": 0.04}, "gap_eV": {"r²SCAN+rVV10": 1.97, "HSE06-D3(BJ)": 2.42}, "dipole_e_Å": -0.06}]}, "structures": {"about": "Positions in Å of the reacting groups and the atoms that hold them, with the vacuum along +z. The slab is periodic in its plane, so two bonded atoms may be printed a cell apart. The minima and saddles are r²SCAN+rVV10's.", "the path's start": "Ge11 8.14 7.75 15.61; Ge12 10.53 7.70 14.85; Ge23 7.80 5.87 14.00; Si24 11.43 5.70 13.90; Si27 7.85 9.56 13.98; Si28 11.44 9.67 13.88; Si159 10.71 7.65 18.68; Cl160 12.22 7.70 17.27; Cl161 11.57 7.22 20.47; Cl162 9.83 9.46 18.75; H163 9.76 6.60 18.30", "the saddle": "Ge11 8.27 7.75 15.46; Ge12 10.66 7.70 14.87; Ge23 7.78 5.83 14.00; Si24 11.45 5.68 13.90; Si27 7.82 9.60 13.97; Si28 11.46 9.70 13.89; Si159 9.11 7.47 18.16; Cl160 11.13 7.67 17.32; Cl161 9.87 7.12 20.07; Cl162 8.11 9.23 18.51; H163 8.45 6.17 17.95", "the path's end": "Ge11 8.43 7.76 15.25; Ge12 10.92 7.69 15.10; Ge23 7.78 5.77 13.99; Si24 11.43 5.70 13.89; Si27 7.84 9.65 13.93; Si28 11.46 9.67 13.89; Si159 7.70 8.10 17.48; Cl160 11.91 7.62 17.05; Cl161 8.99 9.37 18.43; Cl162 5.86 9.02 17.40; H163 7.56 6.89 18.32"}, "run_times": ["relaxations with the learned potential PET-MAD and D3(BJ) (158 atoms): 34 s on 8 vCPUs (AMD EPYC).", "r²SCAN+rVV10 relaxation in our DFT code, with the learned potential PET-MAD choosing the steps, 9 runs (158 to 163 atoms): 58 to 162 s each on 16 vCPUs (AMD EPYC).", "r²SCAN+rVV10 single point in our DFT code, with a search for lower electronic states, 12 runs (158 to 163 atoms): 118 to 243 s each on 16 vCPUs (AMD EPYC, Intel Xeon).", "search for the step's paths with the learned potential PET-MAD and D3(BJ) (163 atoms): 4,449 s on 16 vCPUs (AMD EPYC).", "r²SCAN+rVV10 relaxation of a molecule in our DFT code, with the learned potential PET-MAD choosing the steps (5 atoms): 15 s on 8 vCPUs (AMD EPYC).", "r²SCAN+rVV10 single point of a molecule in our DFT code, with a search for lower electronic states (5 atoms): 18 s on 8 vCPUs (AMD EPYC).", "r²SCAN+rVV10 search for saddles and their ends in our DFT code, with the learned potential PET-MAD choosing the steps (163 atoms): 1,512 s on 16 vCPUs (AMD EPYC).", "search for the lowest product with the learned potential PET-MAD and D3(BJ) (163 atoms): 295 s on 16 vCPUs (Intel Xeon).", "rev-vdW-DF2 single point in our DFT code, with a search for lower electronic states, 2 runs (158 to 163 atoms): 106 to 119 s each on 16 vCPUs (AMD EPYC).", "RPBE single point in our DFT code, with a search for lower electronic states, 2 runs (158 to 163 atoms): 86 to 116 s each on 16 vCPUs (AMD EPYC).", "HSE06-D3(BJ) single point in our DFT code, with a search for lower electronic states (163 atoms): 35 s on one H100.", "ωB97M-V single point in our DFT code, with a search for lower electronic states (163 atoms): 109 s on one H100.", "rev-vdW-DF2 single point of a molecule in our DFT code, with a search for lower electronic states (5 atoms): 12 s on 8 vCPUs (AMD EPYC).", "RPBE single point of a molecule in our DFT code, with a search for lower electronic states (5 atoms): 7 s on 8 vCPUs (AMD EPYC).", "HSE06-D3(BJ) single point of a molecule in our DFT code, with a search for lower electronic states (5 atoms): 16 s on 8 vCPUs (AMD EPYC).", "HSE06-D3(BJ) single point in our DFT code, with a search for lower electronic states (158 atoms): 24 s on one H200.", "rev-vdW-DF2 single points on 3 structures in our DFT code, with a search for lower electronic states (163 atoms): 457 s on 16 vCPUs (AMD EPYC).", "RPBE single points on 3 structures in our DFT code, with a search for lower electronic states (163 atoms): 801 s on 16 vCPUs (Intel Xeon).", "HSE06-D3(BJ) single points on 3 structures in our DFT code, with a search for lower electronic states (163 atoms): 97 s on one H200.", "r²SCAN+rVV10 force constants by finite differences in our DFT code, 4 runs (158 to 163 atoms): 1,069 to 1,640 s each on 16 vCPUs (AMD EPYC).", "r²SCAN+rVV10 force constants by finite differences in our DFT code (5 atoms): 65 s on 8 vCPUs (AMD EPYC).", "single points of a molecule or a capped cluster in HSE06-D3(BJ), ωB97M-V, r²SCAN+rVV10, in a triple-zeta basis, in our DFT code, 5 runs (5 to 26 atoms): 5 to 69 s each on 8 vCPUs (AMD EPYC, Intel Xeon)."]}